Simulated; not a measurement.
{"material": "amorphous Si₇₀P₃₀ oxide", "family": "silicate glasses and oxynitrides", "design": {"base": "Si", "second": "P", "second_percent": 30, "third": null, "third_percent": 0, "fourth": null, "fourth_percent": 0, "nitrogen": 0}, "nominal_atomic_percent": {"O": 68.25, "P": 9.52, "Si": 22.22}, "method": "One cell of this glass, which learned potentials quenched from the melt and DFT then relaxed. One cell's values scatter about the glass's. Springs kept the hot anions from pairing. So fast a quench leaves more disorder than a real glass has, and the composition may really crystallise or unmix. VASP then calculated the cells in r²SCAN+rVV10 at one k-point, without spin. A cell counts as relaxed if no force is over 0.15 eV/Å. A learned potential proposes how the ions follow a strain or a field, and directions in which it slides are pinned. That can leave one cell's modulus a fifth too high. The moduli are Voigt's averages, an upper bound. Neighbours are counted within 1.32 times the cation's usual distance to its three nearest anions, and their means are over the cations. The mean bond length averages each kind of bond's median. The formation energy is from the elements' crystals and molecules, whose runs had their own cutoff and k-meshes, with no correction. The electrons' responses are plain r²SCAN's. The spectrum is of independent electrons on a finer mesh, with the empty bands raised by HSE06's shift. Tauc's line is fitted where α is 30,000 to 200,000 per cm, and no gap is given where it ends well below the cells' lowest transitions. The index is at 633 nm, from ε∞ in a finite field, with that spectrum's dispersion.", "check_against_measurements": {"summary": "Against measurements on dense films and bulk glasses of oxides and oxynitrides, this method's mean error, and its root-mean-square error in a change, were: density 1% low and 5% (45 cases); Young's modulus 18% low and 21% (29 cases); index 1% high and 3% (34 cases); dielectric constant κ 3% low and 37% (76 cases); Tauc gap 13% low and 23% (31 cases, and 1 with no value). Over amorphous materials of all sorts, they were 1% high and 2% for 50 bond lengths, and 1% high and 13% for 53 coordination numbers. No formation energy or thermal conductivity was compared.", "properties": {"density": {"bar": "met", "least_change_taken_as_resolved": "12%"}, "Young's modulus": {"bar": "missed, with an error in a change of 21% (23% among films), against a bar of 11% and 64% for predicting no change", "least_change_taken_as_resolved": "26%"}, "refractive index": {"bar": "missed, with an error in a change of 4.1% among films, against a bar of 3.5% and 19% for predicting no change", "least_change_taken_as_resolved": "7%"}, "dielectric constant κ": {"bar": "missed, with an error in a change of 37% (45% among films), against a bar of 15% and 90% for predicting no change", "least_change_taken_as_resolved": "45%"}, "Tauc gap": {"bar": "missed, with an error in a change of 23%, against a bar of 9% and 39% for predicting no change", "least_change_taken_as_resolved": "26%"}, "mean bond length": {"bar": "missed, with an error in a change of 2.7% among films, against a bar of 2% and 22% for predicting no change", "least_change_taken_as_resolved": "4%"}, "mean coordination number": {"bar": "missed, with an error in a change of 13% (15% among films), against a bar of 10% and 69% for predicting no change", "least_change_taken_as_resolved": "17%"}}}, "atoms_in_the_cell": {"O": 71, "P": 10, "Si": 23}, "density_g_per_cm3": 2.491, "youngs_modulus_gpa": 74.241, "mean_coordination": 4.061, "mean_bond_length_angstrom": 1.598, "formation_energy_ev_per_atom": -2.742, "static_dielectric_constant": 4.572, "refractive_index": 1.517, "tauc_gap_ev": 7.931, "bulk_modulus_gpa": 44.683, "shear_modulus_gpa": 30.35, "electronic_dielectric_constant": 2.277, "hse06_gap_between_levels_at_gamma_ev": 6.268, "failures": [], "structure_from_the_learned_potential": {"cubic_cell_side_angstrom": 11.146, "positions_angstrom": {"O": [[0.031, 9.652, 9.056], [4.352, 2.304, 2.315], [1.91, 9.034, 2.959], [6.806, 1.112, 9.625], [7.237, 10.547, 0.556], [4.317, 5.196, 9.073], [3.385, 3.781, 7.019], [2.127, 9.778, 0.503], [6.794, 9.918, 3.195], [4.084, 6.516, 4.255], [2.865, 5.764, 2.319], [10.765, 11.138, 4.128], [3.429, 7.637, 8.751], [4.276, 10.108, 10.081], [1.836, 1.901, 6.059], [9.109, 4.073, 7.289], [1.523, 8.462, 7.305], [5.972, 1.091, 3.592], [1.441, 6.689, 4.55], [11.03, 2.043, 10.757], [2.393, 10.636, 8.411], [8.883, 10.966, 2.339], [2.519, 1.734, 0.765], [4.63, 0.822, 8.202], [4.67, 9.531, 7.461], [9.82, 6.402, 1.195], [7.563, 6.688, 7.349], [10.372, 2.153, 5.912], [7.755, 4.811, 2.61], [5.722, 3.175, 8.171], [8.922, 10.744, 9.762], [5.858, 7.873, 5.811], [0.398, 8.128, 1.168], [0.889, 5.159, 0.699], [5.303, 10.398, 5.049], [9.555, 6.132, 8.656], [9.215, 8.665, 2.045], [0.277, 1.697, 8.196], [11.131, 4.705, 5.751], [9.616, 8.335, 10.753], [6.612, 3.315, 4.371], [10.494, 1.621, 2.169], [3.384, 8.701, 5.304], [8.376, 4.124, 9.711], [8.9, 3.942, 4.682], [9.849, 3.84, 1.128], [1.281, 6.278, 8.622], [2.871, 6.541, 6.629], [4.195, 2.438, 4.967], [2.063, 2.95, 9.637], [9.848, 7.235, 6.332], [3.36, 4.162, 0.416], [7.017, 8.242, 1.323], [5.264, 6.411, 2.019], [4.408, 8.676, 1.164], [7.198, 5.762, 4.857], [8.882, 8.495, 8.333], [5.45, 5.372, 6.718], [10.856, 4.091, 9.081], [4.791, 4.365, 3.289], [4.202, 0.062, 1.362], [0.113, 10.507, 1.677], [2.952, 6.605, 10.984], [0.03, 5.031, 3.15], [7.7, 0.093, 5.228], [5.464, 7.071, 10.568], [4.578, 2.263, 10.351], [2.189, 4.135, 4.623], [2.429, 0.768, 3.097], [8.561, 1.664, 0.298], [0.428, 10.851, 6.68]], "P": [[9.04, 7.151, 7.536], [9.393, 4.54, 8.761], [1.232, 9.42, 1.741], [2.173, 7.163, 7.89], [6.576, 11.015, 4.329], [7.59, 4.469, 4.015], [4.281, 5.708, 2.961], [10.312, 0.181, 2.769], [10.006, 7.902, 1.024], [3.318, 1.191, 2.025]], "Si": [[4.097, 6.59, 9.837], [5.613, 7.636, 0.957], [4.836, 9.131, 5.909], [9.945, 2.286, 0.779], [4.71, 4.364, 7.728], [3.775, 9.948, 0.454], [2.854, 7.203, 5.115], [0.915, 5.144, 4.509], [7.851, 0.458, 10.656], [1.063, 9.942, 7.842], [0.437, 1.333, 6.612], [10.705, 5.07, 1.62], [2.453, 5.417, 0.77], [2.884, 3.052, 5.651], [6.489, 6.435, 6.146], [9.659, 9.37, 9.458], [5.223, 2.613, 3.734], [5.494, 1.861, 9.082], [9.898, 3.683, 5.908], [3.999, 10.531, 8.528], [3.144, 2.765, 10.815], [7.757, 9.691, 1.882], [0.487, 2.686, 9.42]]}}, "structure_relaxed_by_dft": {"cubic_cell_side_angstrom": 11.172, "positions_angstrom": {"O": [[0.02, 9.676, 9.063], [4.387, 2.302, 2.292], [1.908, 9.045, 2.971], [6.812, 1.112, 9.662], [7.255, 10.574, 0.568], [4.307, 5.2, 9.1], [3.386, 3.794, 7.032], [2.125, 9.792, 0.523], [6.816, 9.946, 3.213], [4.087, 6.524, 4.267], [2.868, 5.794, 2.327], [10.797, 0.013, 4.132], [3.433, 7.646, 8.77], [4.272, 10.106, 10.11], [1.846, 1.904, 6.053], [9.141, 4.073, 7.32], [1.535, 8.483, 7.331], [5.953, 1.074, 3.616], [1.442, 6.706, 4.564], [11.066, 2.049, 10.774], [2.393, 10.655, 8.441], [8.915, 10.982, 2.357], [2.537, 1.742, 0.764], [4.634, 0.812, 8.249], [4.665, 9.547, 7.484], [9.852, 6.42, 1.186], [7.601, 6.693, 7.342], [10.4, 2.158, 5.929], [7.849, 4.885, 2.63], [5.722, 3.174, 8.189], [8.924, 10.743, 9.786], [5.862, 7.88, 5.841], [0.393, 8.151, 1.177], [0.886, 5.168, 0.713], [5.352, 10.407, 5.087], [9.587, 6.141, 8.655], [9.237, 8.69, 2.018], [0.309, 1.718, 8.205], [11.145, 4.72, 5.762], [9.659, 8.347, 10.766], [6.648, 3.318, 4.27], [10.522, 1.61, 2.158], [3.397, 8.726, 5.306], [8.404, 4.154, 9.734], [8.893, 3.955, 4.728], [9.875, 3.839, 1.134], [1.288, 6.285, 8.622], [2.882, 6.573, 6.641], [4.209, 2.472, 4.968], [2.07, 2.982, 9.672], [9.886, 7.259, 6.347], [3.362, 4.177, 0.442], [7.023, 8.266, 1.338], [5.267, 6.429, 2.036], [4.411, 8.689, 1.182], [7.166, 5.744, 4.871], [8.901, 8.494, 8.349], [5.459, 5.384, 6.759], [10.881, 4.105, 9.109], [4.772, 4.377, 3.286], [4.205, 0.06, 1.35], [0.112, 10.518, 1.695], [2.943, 6.618, 11.006], [0.021, 5.048, 3.16], [7.727, 0.126, 5.215], [5.46, 7.086, 10.604], [4.586, 2.283, 10.375], [2.184, 4.153, 4.636], [2.462, 0.789, 3.095], [8.598, 1.652, 0.287], [0.44, 10.882, 6.696]], "P": [[9.071, 7.162, 7.543], [9.423, 4.555, 8.784], [1.228, 9.431, 1.757], [2.18, 7.179, 7.905], [6.593, 11.041, 4.341], [7.622, 4.494, 4.011], [4.281, 5.725, 2.969], [10.34, 0.182, 2.773], [10.031, 7.916, 1.012], [3.342, 1.198, 2.014]], "Si": [[4.096, 6.6, 9.863], [5.621, 7.649, 0.97], [4.846, 9.146, 5.932], [9.978, 2.287, 0.769], [4.71, 4.369, 7.756], [3.774, 9.955, 0.461], [2.857, 7.227, 5.123], [0.906, 5.162, 4.52], [7.867, 0.451, 10.68], [1.065, 9.964, 7.858], [0.449, 1.338, 6.62], [10.72, 5.079, 1.627], [2.45, 5.436, 0.78], [2.888, 3.067, 5.658], [6.495, 6.439, 6.168], [9.676, 9.379, 9.469], [5.23, 2.616, 3.722], [5.504, 1.863, 9.111], [9.918, 3.689, 5.931], [3.998, 10.543, 8.56], [3.154, 2.79, 10.846], [7.777, 9.714, 1.893], [0.498, 2.702, 9.438]]}}, "run_times": ["melt and quench on the learned potential PET-MAD-S 1.6 (with VASP's single points, to correct its pressure), 6 runs (101 to 104 atoms): 3,618 to 8,738 s each on 4 vCPUs (AMD EPYC, Intel Xeon).", "r²SCAN+rVV10 relaxation in VASP, 6 runs (101 to 104 atoms): 290 to 965 s each on 16 vCPUs (AMD EPYC, Intel Xeon).", "r²SCAN response to a field in VASP, 4 runs (101 to 104 atoms): 1,064 to 1,726 s each on 16 vCPUs (AMD EPYC, Intel Xeon).", "r²SCAN response to a field in VASP (again, by damped steps, as the Born charges had missed their sum rule), 2 runs (101 to 104 atoms): 2,290 to 2,429 s each on 16 vCPUs (AMD EPYC).", "r²SCAN+rVV10 force constants in VASP, 4 runs (101 to 104 atoms): 451 to 688 s each on 16 vCPUs (AMD EPYC).", "r²SCAN+rVV10 elastic constants in VASP, 5 runs (101 to 104 atoms): 725 to 1,408 s each on 16 vCPUs (AMD EPYC, Intel Xeon).", "HSE06 levels in VASP, 4 runs (101 to 104 atoms): 146 to 244 s each on 16 vCPUs (AMD EPYC, Intel Xeon).", "r²SCAN optical spectrum in VASP, 4 runs (101 to 104 atoms): 413 to 1,390 s each on 16 vCPUs (AMD EPYC).", "r²SCAN+rVV10 elastic constants in VASP, with no result: 1,233 s on 16 vCPUs (AMD EPYC)."]}